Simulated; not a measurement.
{"formula": "FePtSe4", "space_group": "C2/m", "property": "band gap", "method": {"name": "HSE06, without phonons or spin–orbit coupling", "program": "dft", "known_error": "In our tests HSE06 left no gap in two magnets that are measured to have one of about 1 eV or more."}, "notes": ["The calculation keeps the crystal's symmetry, so it could miss a gap that needs orbitals or charges to order, or atoms to pair.", "The remaining notes are on the crystal's structure and ground state.", "Without a U, r²SCAN+rVV10 can turn an insulating sulfide or selenide with moments into a metal, as r²SCAN did GaV₄S₈ in our tests, though most such metals had no gap in HSE06 either.", "r²SCAN+rVV10 can give a metal moments that are too large, or that the real one lacks, and can choose the wrong order."], "caution": "The crystal's structure or ground state is in some doubt; see the notes after the results.", "values": {"band_gap_eV": 0.0}, "structure": {"cell": {"a": 12.33, "b": 3.633, "c": 6.314, "beta": 121.08}, "sites": [["Fe", "2a", 0, 0, 0], ["Pt", "2d", 0, 0.5, 0.5], ["Se", "4i", 0.1242, 0, 0.7999], ["Se", "4i", 0.3779, 0, 0.7188]], "relaxed_in": "r²SCAN+rVV10", "starting_structure": "a calculated one from the Alexandria database"}, "ground_state": {"method": "r²SCAN+rVV10", "program": "dft", "energy_above_hull_meV_per_atom": 68, "band_gap_eV": 0.0, "band_gap_with_spin_orbit_eV": 0.0, "magnetic_order": "antiferromagnetic"}, "notes_on_the_results": {"notes": ["The remaining notes are on the crystal's structure and ground state.", "Against the structure on which the magnetic orders were first compared, the lowest one's relaxation strains the crystal by up to 1.6%."]}, "run_times": {"this_property": ["HSE06 single point with band energies, 2 runs (12 atoms, 80 k-points, bands at 11 k-points, spin-polarised): 5.0 to 7.0 min each on 16 vCPUs (AMD EPYC).", "PBEsol+U single point, 6 runs (12 atoms, 12 k-points, spin-polarised): 9 to 18 s each on 4 vCPUs (AMD EPYC), summing to 76 s.", "PBEsol+U search for the lowest filling of the orbitals (12 atoms, 12 k-points, spin-polarised, light settings): 3.5 min on 4 vCPUs (AMD EPYC).", "Together these used 3.5 vCPU-hours."]}}